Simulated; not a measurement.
{"formula": "NiIn2TiO6", "space_group": "R3", "property": "effective masses", "method": {"name": "r²SCAN+U without spin–orbit coupling or phonons, as the bare bands' conductivity masses, averaged over each edge's carriers at 300 K", "program": "The DFT code and BoltzTraP2 26.3.1"}, "notes": ["A carrier's mass is the harmonic mean over directions.", "The distance to the next band is the least at one k-point, among the states within 0.1 eV of the edge.", "Spin–orbit coupling on its heavy atoms can change the masses markedly.", "The moments are held in their order, which a real crystal may have lost at 300 K. Another order, even of nearly the same energy, can halve or double a heavy mass.", "These masses can depend strongly on the U, and with the same U two codes differed by a quarter in one of our tests. Real carriers in such a crystal may hop as small polarons, which are left out.", "The remaining notes are on the crystal's structure and ground state.", "In our tests on oxides of divalent Mn or Ni, the gap in r²SCAN with a U was mostly too narrow, by up to 1.8 eV.", "r²SCAN+U can choose the wrong magnetic order, or give one to a crystal that really has none."], "caution": "Some of these results are doubtful; see the notes after them.", "values": {"electron_mass_mₑ": 0.44, "electron_masses_by_direction_mₑ": {"in the ab plane": 0.39, "along c": 0.59}, "electron_density_of_states_mass_mₑ": 0.43, "effective_density_of_conduction_states_at_300_K_per_cm3": 7e+18, "distance_to_the_next_conduction_band_of_its_spin_eV": 0.24, "hole_mass_mₑ": 4.6, "hole_masses_by_direction_mₑ": {"in the ab plane": 4.3, "along c": 5.7}, "hole_density_of_states_mass_mₑ": 7.5, "effective_density_of_valence_states_at_300_K_per_cm3": 5.2e+20, "distance_to_the_next_valence_band_of_its_spin_eV": 0.0}, "structure": {"cell": {"a": 5.286, "c": 14.035}, "sites": [["Ni", "3a", 0, 0, 0], ["In", "3a", 0, 0, 0.2158], ["In", "3a", 0, 0, 0.7115], ["Ti", "3a", 0, 0, 0.4989], ["O", "9b", 0.0052, 0.3776, 0.7682], ["O", "9b", 0.0259, 0.722, 0.5975]], "relaxed_in": "r²SCAN+U (U = 2.4 eV on Ni and 1.4 eV on Ti)", "starting_structure": "a calculated one from the Alexandria database"}, "ground_state": {"method": "r²SCAN+U", "program": "dft", "energy_above_hull_meV_per_atom": 48, "magnetic_order": "antiferromagnetic"}, "notes_on_the_results": {"notes": ["The magnetic cell is twice as large as the crystal's primitive cell. That folds the bands, so the next band can be the same one, brought from another wavevector."], "on_the_method": {"known_error": "We have no test on magnets or on bands as narrow as its holes', whose masses depend strongly on the functional and the U, and whose real carriers often hop as small polarons."}}, "run_times": {"this_property": ["r²SCAN+U single point with band energies, 7 runs (20 atoms, 196 k-points, spin-polarised): from 15 s (bands at 1 k-point) to 86 s (bands at 293 k-points) on 16 vCPUs (AMD EPYC), summing to 5.7 min.", "BoltzTraP2, band interpolation and Boltzmann transport (20 atoms, 12 bands, 484 irreducible k-points): 34 s on 4 vCPUs (AMD EPYC).", "Together these used 93 vCPU-minutes."]}}